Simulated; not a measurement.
{"material": "amorphous Si₇₀B₁₈K₁₂ oxide", "family": "silicate glasses and oxynitrides", "design": {"base": "Si", "second": "B", "second_percent": 18, "third": "K", "third_percent": 12, "fourth": null, "fourth_percent": 0, "nitrogen": 0}, "nominal_atomic_percent": {"B": 6.59, "K": 4.4, "O": 63.37, "Si": 25.64}, "method": "One cell of this glass, which learned potentials quenched from the melt and DFT then relaxed. One cell's values scatter about the glass's. Springs kept the hot anions from pairing. So fast a quench leaves more disorder than a real glass has, and the composition may really crystallise or unmix. VASP then calculated the cells in r²SCAN+rVV10 at one k-point, without spin. A cell counts as relaxed if no force is over 0.15 eV/Å. A learned potential proposes how the ions follow a strain or a field, and directions in which it slides are pinned. That can leave one cell's modulus a fifth too high. The moduli are Voigt's averages, an upper bound. Neighbours are counted within 1.32 times the cation's usual distance to its three nearest anions, and their means are over the cations. The mean bond length averages each kind of bond's median. The formation energy is from the elements' crystals and molecules, whose runs had their own cutoff and k-meshes, with no correction. The electrons' responses are plain r²SCAN's. The spectrum is of independent electrons on a finer mesh, with the empty bands raised by HSE06's shift. Tauc's line is fitted where α is 30,000 to 200,000 per cm, and no gap is given where it ends well below the cells' lowest transitions. The index is at 633 nm, from ε∞ in a finite field, with that spectrum's dispersion.", "check_against_measurements": {"summary": "Against measurements on dense films and bulk glasses of oxides and oxynitrides, this method's mean error, and its root-mean-square error in a change, were: density 1% low and 5% (45 cases); Young's modulus 18% low and 21% (29 cases); index 1% high and 3% (34 cases); dielectric constant κ 3% low and 37% (76 cases); Tauc gap 13% low and 23% (31 cases, and 1 with no value). Over amorphous materials of all sorts, they were 1% high and 2% for 50 bond lengths, and 1% high and 13% for 53 coordination numbers. No formation energy or thermal conductivity was compared.", "properties": {"density": {"bar": "met", "least_change_taken_as_resolved": "12%"}, "Young's modulus": {"bar": "missed, with an error in a change of 21% (23% among films), against a bar of 11% and 64% for predicting no change", "least_change_taken_as_resolved": "26%"}, "refractive index": {"bar": "missed, with an error in a change of 4.1% among films, against a bar of 3.5% and 19% for predicting no change", "least_change_taken_as_resolved": "7%"}, "dielectric constant κ": {"bar": "missed, with an error in a change of 37% (45% among films), against a bar of 15% and 90% for predicting no change", "least_change_taken_as_resolved": "57%"}, "Tauc gap": {"bar": "missed, with an error in a change of 23%, against a bar of 9% and 39% for predicting no change", "least_change_taken_as_resolved": "26%"}, "mean bond length": {"bar": "missed, with an error in a change of 2.7% among films, against a bar of 2% and 22% for predicting no change", "least_change_taken_as_resolved": "4%"}, "mean coordination number": {"bar": "missed, with an error in a change of 13% (15% among films), against a bar of 10% and 69% for predicting no change", "least_change_taken_as_resolved": "17%"}}}, "atoms_in_the_cell": {"B": 7, "K": 5, "O": 65, "Si": 26}, "density_g_per_cm3": 2.339, "youngs_modulus_gpa": 62.391, "mean_coordination": 4.316, "mean_bond_length_angstrom": 1.866, "formation_energy_ev_per_atom": -2.858, "static_dielectric_constant": 5.199, "refractive_index": 1.494, "tauc_gap_ev": 7.275, "bulk_modulus_gpa": 36.197, "shear_modulus_gpa": 25.723, "electronic_dielectric_constant": 2.207, "hse06_gap_between_levels_at_gamma_ev": 5.519, "failures": [], "structure_from_the_learned_potential": {"cubic_cell_side_angstrom": 11.326, "positions_angstrom": {"B": [[10.293, 0.615, 0.723], [0.252, 3.357, 5.71], [5.29, 6.532, 7.776], [7.704, 1.187, 0.437], [11.162, 3.754, 11.064], [9.369, 1.047, 9.625], [7.562, 2.647, 9.823]], "K": [[2.711, 8.577, 8.061], [9.177, 4.053, 7.511], [2.745, 4.164, 3.972], [0.276, 9.229, 4.873], [8.658, 1.26, 4.494]], "O": [[7.298, 11.186, 0.675], [1.774, 6.15, 9.29], [8.44, 8.811, 8.175], [11.054, 5.783, 7.681], [5.941, 7.961, 4.398], [4.802, 0.321, 0.922], [1.459, 7.258, 6.224], [1.981, 0.118, 4.986], [10.46, 1.418, 1.825], [7.397, 5.166, 2.049], [8.448, 5.752, 4.36], [2.805, 9.572, 3.468], [1.461, 2.601, 5.92], [3.41, 1.142, 6.876], [4.44, 10.493, 5.18], [8.573, 8.49, 4.225], [10.781, 1.111, 9.324], [7.739, 7.211, 6.348], [9.255, 0.968, 11.181], [7.004, 3.848, 9.346], [9.41, 3.679, 2.95], [1.507, 8.972, 0.395], [10.314, 7.006, 5.537], [6.663, 4.252, 6.737], [3.689, 0.771, 3.078], [2.16, 0.065, 1.216], [3.113, 2.777, 1.789], [6.178, 9.46, 6.935], [10.642, 7.689, 1.145], [7.079, 10.324, 4.643], [7.406, 7.857, 2.247], [7.982, 2.038, 1.585], [7.134, 3.549, 4.203], [9.962, 3.611, 0.382], [1.55, 6.343, 0.515], [5.094, 2.644, 8.067], [3.175, 1.779, 11.008], [3.748, 7.224, 10.565], [6.982, 1.938, 10.793], [10.406, 2.806, 5.707], [3.894, 7.828, 1.763], [8.466, 6.635, 0.158], [1.04, 0.263, 7.376], [0.549, 4.742, 5.485], [6.037, 0.73, 6.439], [11.161, 4.388, 9.847], [10.826, 9.867, 8.603], [6.054, 9.856, 2.542], [3.208, 4.56, 10.962], [0.986, 3.3, 0.294], [4.874, 2.872, 5.454], [4.948, 5.326, 8.332], [6.21, 7.322, 8.395], [5.403, 9.24, 0.08], [1.421, 7.625, 2.722], [1.547, 10.841, 9.891], [9.246, 9.031, 10.614], [3.499, 7.078, 4.231], [8.678, 11.226, 9.122], [5.873, 6.62, 0.516], [5.312, 5.344, 4.668], [8.725, 2.266, 9.234], [4.706, 6.965, 6.6], [11.059, 10.873, 0.45], [10.631, 6.952, 9.967]], "Si": [[0.301, 6.215, 6.186], [0.38, 11.236, 8.81], [9.283, 9.752, 9.16], [9.447, 2.718, 1.642], [2.637, 6.04, 10.667], [7.148, 8.264, 7.433], [6.01, 4.017, 5.259], [5.955, 10.562, 5.754], [5.899, 10.498, 1.067], [4.846, 1.806, 6.712], [4.918, 6.891, 4.982], [0.923, 7.68, 1.177], [3.301, 10.968, 4.112], [9.708, 7.582, 11.135], [7.295, 6.6, 1.283], [7.023, 8.914, 3.539], [8.78, 7.151, 5.09], [0.172, 5.829, 9.208], [2.621, 3.157, 0.256], [2.968, 8.043, 3.054], [8.112, 4.562, 3.356], [4.773, 7.788, 0.398], [5.907, 4.023, 8.203], [1.305, 10.573, 0.165], [3.449, 1.109, 1.37], [1.902, 1.095, 6.288]]}}, "structure_relaxed_by_dft": {"cubic_cell_side_angstrom": 11.316, "positions_angstrom": {"B": [[10.31, 0.627, 0.734], [0.237, 3.387, 5.725], [5.262, 6.509, 7.772], [7.704, 1.198, 0.481], [11.15, 3.763, 11.033], [9.36, 1.073, 9.638], [7.547, 2.668, 9.848]], "K": [[2.701, 8.604, 7.99], [9.128, 4.146, 7.562], [2.743, 4.116, 3.95], [0.221, 9.235, 4.74], [8.676, 1.262, 4.591]], "O": [[7.319, 11.178, 0.705], [1.779, 6.144, 9.258], [8.396, 8.814, 8.216], [11.053, 5.829, 7.653], [5.948, 7.924, 4.399], [4.829, 0.334, 0.943], [1.471, 7.301, 6.176], [1.964, 0.097, 4.97], [10.489, 1.425, 1.845], [7.406, 5.143, 2.051], [8.413, 5.742, 4.378], [2.803, 9.557, 3.442], [1.43, 2.58, 5.882], [3.385, 1.133, 6.861], [4.43, 10.474, 5.167], [8.574, 8.475, 4.205], [10.773, 1.124, 9.32], [7.769, 7.215, 6.362], [9.27, 0.997, 11.191], [6.963, 3.859, 9.367], [9.434, 3.69, 2.979], [1.489, 8.941, 0.37], [10.325, 6.997, 5.485], [6.625, 4.254, 6.751], [3.675, 0.779, 3.076], [2.19, 0.03, 1.196], [3.102, 2.768, 1.755], [6.151, 9.429, 6.925], [10.629, 7.648, 1.152], [7.078, 10.299, 4.645], [7.409, 7.834, 2.233], [8.003, 2.037, 1.637], [7.138, 3.523, 4.218], [9.976, 3.625, 0.413], [1.559, 6.319, 0.492], [5.076, 2.623, 8.076], [3.191, 1.755, 10.97], [3.756, 7.223, 10.532], [6.986, 1.962, 10.837], [10.359, 2.878, 5.766], [3.891, 7.812, 1.744], [8.456, 6.613, 0.132], [1.009, 0.26, 7.352], [0.592, 4.756, 5.486], [6.026, 0.712, 6.447], [11.11, 4.423, 9.827], [10.786, 9.869, 8.604], [6.047, 9.826, 2.544], [3.224, 4.548, 10.916], [0.997, 3.279, 0.218], [4.864, 2.849, 5.457], [4.895, 5.309, 8.336], [6.199, 7.284, 8.388], [5.422, 9.228, 0.08], [1.423, 7.601, 2.707], [1.547, 10.823, 9.862], [9.231, 9.04, 10.642], [3.496, 7.06, 4.214], [8.655, 11.239, 9.145], [5.865, 6.592, 0.515], [5.307, 5.317, 4.654], [8.712, 2.297, 9.25], [4.691, 6.939, 6.589], [11.066, 10.869, 0.452], [10.638, 6.991, 9.947]], "Si": [[0.324, 6.24, 6.159], [0.369, 11.231, 8.796], [9.25, 9.758, 9.184], [9.468, 2.725, 1.671], [2.651, 6.03, 10.63], [7.133, 8.248, 7.441], [6.0, 3.996, 5.262], [5.943, 10.538, 5.747], [5.911, 10.486, 1.074], [4.831, 1.784, 6.719], [4.907, 6.865, 4.973], [0.922, 7.648, 1.163], [3.291, 10.951, 4.097], [9.696, 7.577, 11.128], [7.295, 6.572, 1.273], [7.019, 8.886, 3.535], [8.782, 7.142, 5.083], [0.171, 5.854, 9.184], [2.632, 3.14, 0.211], [2.97, 8.026, 3.038], [8.111, 4.546, 3.37], [4.78, 7.776, 0.385], [5.866, 4.016, 8.22], [1.315, 10.546, 0.146], [3.456, 1.105, 1.357], [1.88, 1.083, 6.266]]}}, "run_times": ["melt and quench on the learned potential PET-MAD-S 1.6 (with VASP's single points, to correct its pressure), 6 runs (97 to 103 atoms): 3,083 to 6,621 s each on 4 vCPUs (AMD EPYC, Intel Xeon).", "r²SCAN+rVV10 relaxation in VASP, 6 runs (97 to 103 atoms): 644 to 1,816 s each on 16 vCPUs (AMD EPYC, Intel Xeon).", "r²SCAN response to a field in VASP, 4 runs (99 to 103 atoms): 1,399 to 2,170 s each on 16 vCPUs (AMD EPYC).", "r²SCAN response to a field in VASP (again, by damped steps, as the Born charges had missed their sum rule), 3 runs (99 to 103 atoms): 1,610 to 2,695 s each on 16 vCPUs (AMD EPYC, Intel Xeon).", "r²SCAN+rVV10 force constants in VASP, 4 runs (99 to 103 atoms): 565 to 965 s each on 16 vCPUs (AMD EPYC, Intel Xeon).", "r²SCAN+rVV10 elastic constants in VASP, 6 runs (97 to 103 atoms): 777 to 1,442 s each on 16 vCPUs (AMD EPYC, Intel Xeon).", "HSE06 levels in VASP, 4 runs (99 to 103 atoms): 167 to 363 s each on 16 vCPUs (AMD EPYC, Intel Xeon).", "r²SCAN optical spectrum in VASP, 4 runs (99 to 103 atoms): 369 to 1,065 s each on 16 vCPUs (AMD EPYC, Intel Xeon)."]}